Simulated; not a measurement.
{"property": "capture of carriers at a defect's level", "host": "monoclinic HfO₂", "formula": "HfO2", "space_group": "P2_1/c", "defect": "Ba on a site of Hf next to an interstitial F", "symbol": "Ba_Hf–F_i", "level": "(-1/-2)", "series": ["Capture at the levels of Ba_Hf–F_i in monoclinic HfO₂", "Capture at the (-1/-2) level of Ba_Hf in monoclinic HfO₂, alone and with a neighbouring defect", "Capture at the (-1/-2) level of F_i in monoclinic HfO₂, alone and with a neighbouring defect"], "method": "Every value is calculated by DFT, and not measured, in our plane-wave PAW DFT code. Each is under its method's name: the screened hybrid HSE06; DD-r²SCAN, which is r²SCAN with a share of 1/ε∞ = 0.22 of unscreened exact exchange; the middle-range hybrid HISS; or plain r²SCAN, whose gap is too narrow. The cell has 144 sites, on r²SCAN's lattice, with one mean-value k-point and smooth cutoffs centred on 510 eV (HSE06 and HISS) and 570 eV (DD-r²SCAN and r²SCAN). Each charge's start came from a search of many sites, shapes and spins in r²SCAN and HSE06, on an earlier build. HSE06 relaxed those starts. To find two states that a downhill path joins, one charge's structure is then given the other charge and relaxed. Each method relaxed both states at those spins, and followed each along the line through the minima, with closed shells kept unpolarised. Lower electronic states were searched for at both minima's structures, and not at the other points. The points take a looser SCF tolerance than the default, which moved a test's energy by under 0.2 meV. Where the carrier leaves its orbital on the defect, the difference of the two curves is extended as a straight line. Levels have Kumagai and Oba's correction (Phys. Rev. B 89, 195205), and count from that method's own band edges. The ions beyond the cell are added, as a second vibration that a point charge displaces, to the relaxation energies, Huang–Rhys factors, light, barriers and cross-sections. Cross-sections follow Alkauskas, Yan and Van de Walle (Phys. Rev. B 90, 075202), on each method's anharmonic curves. All take HSE06's electron–phonon coupling with the bands within 26 meV of the edge, uncorrected for the cell's charge, and a point charge's Sommerfeld factor at HSE06's harmonic mean mass. That analysis is by our own code. There is no spin–orbit coupling, dispersion term, vibrational entropy or narrowing of the gap by vibrations.", "lab_check": {"result": "This kind missed most of the marks that were set before it was compared with measurements. Only its levels passed. The figures are HSE06's, mostly for Si, Ge and GaN, and no gate oxide or silicon nitride was checked.", "levels": "Passed in HSE06 and DD-r²SCAN, and missed in the other two. 55 of 57 were found, and missed by 0.13 eV on average (10% of the gap), and by up to 0.67. DD-r²SCAN's missed by 0.13, HISS's by 0.18 and r²SCAN's by 0.28. Differences within a host missed by 0.14 eV, which is 90% of their mean size, though those over 0.2 eV had the right sign in 93% of pairs. The only three in oxides (Ga₂O₃ and ZnO) were all about 0.4 eV too shallow (34 to 71% of their depth). HSE06's gaps of GaN and AlN are 8% too narrow, and the other hybrids' 5 to 16% too wide. Oxides' gaps may be further off.", "relaxation_energies": "Missed. 20 were too large by 0.17 eV on average (53% of the measured mean), as an offset and not a factor, and the other hybrids' were larger still. In GaN about 0.07 eV of that comes from how the measured ones are defined. Changes within a host were good to 28%, and those over 0.1 eV had the right sign in 96% of pairs. Ten phonon energies were 37% too low, largely as they leave out the ions beyond the cell.", "light": "Missed. All 16 energies were too low, by 0.45 eV on average (17%; DD-r²SCAN's missed by 12% and HISS's by 11%) and by up to 1.3 in ZnO, though changes over 0.2 eV within a host all had the right sign. Ten widths in GaN were within 11% on average, but their order was unreliable.", "cross_sections": "Missed badly. 30 of 44 got a value. The 16 that release under three times their relaxation energy were off by a median factor of 10, and by up to 10⁵. The other 14 were off by a median factor of about 6,000, and by up to 10¹⁰ or more, nearly all too low, as were all 7 at attractive centres.", "barriers": "Missed. The cross-sections' own had a value for only 11, which missed by 0.02 eV on average, or as much as their size. Of the 16 classical barriers on the curves, 8 were under 0.1 eV, and the rest were 0.12 to 2.3 eV. So a high barrier or a small cross-section here doesn't show that the real capture is slow."}, "known_error": "A random sample, of 69 levels of 25 defects, was repeated in HSE06 in a cell about twice as large, at one k-point. In gaps over 2 eV the levels moved by 0.3% of the gap on average, the relaxation energies by 1.5% of their mean and the barriers by 5% of theirs. In narrower gaps those were 1.3%, 7% and 27%, the last mostly in a few cases. Cross-sections typically moved under twofold, but at worst by over 10⁵ (in Ge). By the later, fuller set of those repeats, about one in nine distances between the minima, and one in seven Huang–Rhys factors, moved by 10% or more. Searching 26 crossings in all coordinates changed their barriers by about 20% of their mean, and lowered 5 by over 0.1 eV. In a small cell, VASP's HSE06 repeated 172 sums of the two relaxation energies to 0.3% of their mean in the wider gaps, and to 0.5% in the narrower. In one more it ended in another electronic state, and was 55% higher. A barrier that rests on an extended curve is rough. Searching 61 defects again, with three times the random moves, found a lower state at 7 of their 183 stable charges (4%).", "definitions": "Q is the mass-weighted distance along the straight line from the higher charge's minimum (x = 0) to the lower's (x = 1). A charge's relaxation energy is its energy at the other's structure above its own minimum. Its phonon energy is from the cell's curvature along Q about that minimum, and its Huang–Rhys factor counts the phonons in its relaxation. A barrier on the curves is the least classical energy at which the two states meet, with the carrier at its band's edge. Tunnelling or a crossing off the line can make a real activation energy far lower, and a repulsive centre's field adds to it. Marcus's is (released − λ)²/4λ, for the mean relaxation energy λ, where the two are within twofold. A capture is inverted if it releases more than the final charge's relaxation energy. Light's energies are vertical ones, between the level and that band's edge. They're given where they lie in the gap and both charges keep the carrier on the defect, and don't show that it glows. A width is at half height, for a Gaussian. It takes one vibration along the line for all those in the cell, and so is narrower than they would give wherever soft and stiff ones both take part. A cross-section is for direct capture by many phonons alone, into one final structure, and is the coefficient over √(3kT/m), with the density-of-states mass. It leaves out capture through excited or hydrogen-like states, other vibrations, Auger capture and light, so a real one can be far larger. The carrier is taken to be in its band, though many oxides trap holes by themselves. A host's atom between the sites, with an empty site beside it, has sometimes just swung aside by about 1 Å, with its bonds whole. A small v is a vacancy.", "notes_with_values_in_HSE06_unless_they_name_another_method": ["In this host HSE06 traps a hole with no defect, about 0.11 eV from its band's edge. So a defect binds one only by as much as its level is deeper than that.", "Some of these results are doubtful; see the notes after them."], "band_gap_eV": {"HSE06": 5.72, "DD-r²SCAN": 6.58, "HISS": 6.58, "r²SCAN": 4.59}, "level_above_valence_band_eV": {"HSE06": 2.59, "DD-r²SCAN": 2.89, "HISS": 3.19, "r²SCAN": 1.6}, "distance_between_the_minima_u½Å": {"HSE06": 4.87, "DD-r²SCAN": 4.99, "HISS": 5.31, "r²SCAN": 4.85}, "longest_move_of_an_atom_Å": {"HSE06": 0.52, "DD-r²SCAN": 0.53, "HISS": 0.54, "r²SCAN": 0.51}, "part_of_each_relaxation_energy_from_ions_beyond_the_cell_eV": 0.28, "states": [{"charge": -1, "net_spin_μB": 0, "structure_in_HSE06": "One Ba lies on a 7-fold site of Hf, with 7 O at 2.39 to 2.80 Å and 1 F at 2.42 Å. One F lies between the sites, with 3 Hf at 2.12 to 2.67 Å, 6 O at 2.34 to 2.67 Å and 1 Ba at 2.42 Å. One O lies between the sites, with 1 O at 1.44 Å, 3 Hf at 2.11 to 2.63 Å and 1 Ba at 2.80 Å. A 3-fold site of O is empty, 1.83 Å from the Ba, 1.02 Å from the F and 1.63 Å from the O.", "relaxation_energy_eV": {"HSE06": 2.74, "DD-r²SCAN": 2.89, "HISS": 3.42, "r²SCAN": 1.84}, "phonon_energy_meV": {"HSE06": 47, "DD-r²SCAN": 46, "HISS": 47, "r²SCAN": 43}, "Huang_Rhys_factor": {"HSE06": 56.0, "DD-r²SCAN": 60.0, "HISS": 70.0, "r²SCAN": 40.0}}, {"charge": -2, "net_spin_μB": 1, "structure_in_HSE06": "One Ba lies on a 7-fold site of Hf, with 7 O at 2.38 to 2.61 Å and 1 F at 2.50 Å. One F lies between the sites, with 3 Hf at 2.14 to 2.59 Å, 6 O at 2.39 to 2.53 Å and 1 Ba at 2.50 Å. One O lies between the sites, with 3 O at 2.03 to 2.61 Å, 3 Hf at 2.14 to 2.74 Å, 1 F at 2.41 Å and 1 Ba at 2.56 Å. A 3-fold site of O is empty, 1.83 Å from the Ba, 1.32 Å from the F and 1.21 Å from the O.", "relaxation_is_a_rough_one_from_an_extended_curve_in": "HSE06, DD-r²SCAN, HISS and r²SCAN", "relaxation_energy_eV": {"HSE06": 4.11, "DD-r²SCAN": 4.25, "HISS": 4.59, "r²SCAN": 3.71}, "phonon_energy_meV": {"HSE06": 32, "DD-r²SCAN": 32, "HISS": 29, "r²SCAN": 31}, "Huang_Rhys_factor": {"HSE06": 120.0, "DD-r²SCAN": 130.0, "HISS": 150.0, "r²SCAN": 120.0}}], "electron_capture": {"reaction": "Ba_Hf–F_i(-1) + e⁻ → Ba_Hf–F_i(-2)", "centre": "repulsive", "energy_released_eV": {"HSE06": 3.13, "DD-r²SCAN": 3.69, "HISS": 3.38, "r²SCAN": 2.99}, "barrier_rests_on_an_extended_curve_in": "HSE06, DD-r²SCAN, HISS and r²SCAN", "barrier_on_the_curves_eV": {"HSE06": 0.07, "DD-r²SCAN": 0.02, "HISS": 0.09, "r²SCAN": 0.04}, "Marcus's_barrier_eV": {"HSE06": 0.01, "DD-r²SCAN": 0.0, "HISS": 0.02}, "no_cross_section": "No usable electron–phonon coupling was obtained."}, "hole_capture": {"reaction": "Ba_Hf–F_i(-2) + h⁺ → Ba_Hf–F_i(-1)", "centre": "attractive", "energy_released_eV": {"HSE06": 2.59, "DD-r²SCAN": 2.89, "HISS": 3.19, "r²SCAN": 1.6}, "barrier_on_the_curves_eV": {"HSE06": 0.01, "DD-r²SCAN": 0.0, "HISS": 0.01, "r²SCAN": 0.04}, "Marcus's_barrier_eV": {"HSE06": 0.05, "DD-r²SCAN": 0.03, "HISS": 0.04}, "no_cross_section": "No usable electron–phonon coupling was obtained."}, "agreement_between_methods": {"the_level_lies": {"in the gap's lower half": "HSE06, DD-r²SCAN, HISS and r²SCAN"}, "the_lower_barrier_on_the_curves_is": {"the hole's": "HSE06 and HISS", "neither, within 0.05 eV or both too high": "DD-r²SCAN and r²SCAN"}, "the_electron's_capture_is": {"not inverted": "HSE06, DD-r²SCAN, HISS and r²SCAN"}, "the_hole's_capture_is": {"not inverted": "HSE06, DD-r²SCAN, HISS and r²SCAN"}, "range_of_λ_among_the_hybrids_as_percent_of_its_mean": 16}, "atoms_in_HSE06": {"orbital_that_takes_the_carrier": "By Löwdin's projections at x = 0.4 and one k-point, which can make like atoms differ, it has 42% on O1 (mostly p), 39% on O2 (mostly p) and 5% on Hf2 (mostly d), and 2% on the half of the atoms that is furthest from the defect.", "bonds_and_near_distances_that_change_most_Å_from_-1_to_-2": ["O2–O1 1.439 → 2.032", "Hf2–O1 2.625 → 2.147", "Hf4–F1 2.970 → 2.524", "Hf1–F1 2.389 → 2.814", "Ba1–O1 2.802 → 2.559", "Hf1–O2 2.315 → 2.130"], "columns": "atom | place at x = 0, in Å from the defect's middle | move to x = 1, in Å | moments at x = 0 and 1, in μB | Bader charges likewise", "nearest_atoms": ["Ba1 | -1.34 -0.75 -0.47 | 0.03 -0.04 -0.02 | 0.00 0.01 | 1.56 1.56", "F1 | 1.04 -0.35 -0.59 | 0.08 -0.10 -0.38 | 0.00 0.02 | -0.82 -0.82", "O1 | 0.05 1.01 1.21 | 0.06 -0.04 -0.51 | 0.00 0.51 | -0.73 -1.02", "O2 | -0.37 0.84 2.57 | 0.07 0.00 0.11 | 0.00 0.37 | -0.76 -1.12", "Hf1 | 1.15 -0.71 1.77 | -0.09 0.13 0.07 | 0.00 -0.01 | 2.74 2.75", "Hf2 | 1.51 1.70 -0.86 | -0.08 -0.04 0.01 | 0.00 0.03 | 2.78 2.78", "O3 | 2.69 0.59 0.78 | -0.04 -0.04 0.01 | 0.00 0.00 | -1.40 -1.41", "O4 | -2.34 0.72 -2.07 | 0.03 0.01 0.01 | 0.00 0.00 | -1.39 -1.39", "O5 | -0.31 -2.81 -1.15 | -0.02 -0.06 0.00 | 0.00 0.00 | -1.33 -1.33", "O6 | 2.13 -2.18 0.62 | -0.06 0.04 0.00 | 0.00 0.00 | -1.40 -1.41", "O7 | -0.55 -1.72 1.69 | -0.04 0.02 0.03 | 0.00 0.00 | -1.34 -1.34", "O8 | -2.82 0.77 0.88 | 0.02 -0.02 -0.01 | 0.00 0.00 | -1.38 -1.38", "O9 | 3.06 0.53 -1.88 | 0.04 0.02 0.01 | 0.00 0.00 | -1.40 -1.40", "Hf3 | -2.03 2.13 2.19 | 0.11 -0.07 -0.01 | 0.00 0.00 | 2.75 2.77", "O10 | -0.33 2.58 -1.07 | 0.03 0.15 -0.12 | 0.00 0.01 | -1.37 -1.36", "Hf4 | 1.84 -0.54 -3.45 | -0.02 0.01 0.05 | 0.00 0.00 | 2.77 2.77"]}, "curves_in_HSE06": {"columns": "x | Q in u½Å | the cell's energy in eV above its own minimum, of Ba_Hf–F_i(-1) | of Ba_Hf–F_i(-2). Brackets mark a point that the curve leaves out, as one charge's electrons are changing their state there or before it, and a dash one that wasn't obtained.", "points": ["-0.52 | -2.53 | 2.653 | (6.078)", "-0.41 | -1.98 | 1.443 | (4.873)", "-0.29 | -1.39 | 0.635 | (4.068)", "-0.17 | -0.85 | 0.211 | (3.649)", "0.00 | 0.00 | 0.000 | (3.441)", "0.20 | 0.97 | 0.201 | 2.362", "0.40 | 1.95 | 0.682 | 1.243", "0.60 | 2.92 | 1.298 | 0.515", "0.80 | 3.89 | 1.929 | 0.122", "1.00 | 4.87 | 2.457 | 0.000", "1.21 | 5.90 | 2.881 | 0.130", "1.46 | 7.09 | (3.330) | 0.608", "1.69 | 8.21 | (3.870) | 1.382", "1.98 | 9.62 | – | 2.556"]}, "host_crystal": {"primitive_cell_Å": ["5.1136 0.0000 -0.0068", "0.0000 5.1816 0.0000", "-0.8647 0.0000 5.2237"], "supercell_matrix": [[-1, 2, -1], [1, 2, 1], [2, -1, -1]], "nearest_image_Å": 12.4, "means_over_directions_in_r²SCAN": {"optical_permittivity": 4.55, "static_permittivity": 17.6, "mean_longitudinal_optical_phonon_meV": 83}, "masses_of_one_band_and_valley_in_HSE06": {"electron": {"density_of_states": 1.6, "harmonic_mean": 1.3}, "hole": {"density_of_states": 3.1, "harmonic_mean": 2.7}}}, "notes_on_the_results": {"notes_with_values_in_HSE06_unless_they_name_another_method": ["At the other charge's structure Ba_Hf–F_i(-1) has a lower electronic state than the one whose values are given: by 0.35 eV in HSE06 (net spin 0 μB), 0.48 eV in DD-r²SCAN (net spin 0 μB), 0.56 eV in HISS (net spin 0 μB) and 0.26 eV in r²SCAN (net spin 0 μB).", "Ba_Hf–F_i(-2) is never the lowest charge (a negative U), by at least 0.37 eV: -1 and -3 are equal at 2.24 eV from the valence band's edge."]}, "run_times": ["HSE06 relaxation and search for lower electronic states in our DFT code, 3 runs (145 atoms): 29 to 35 s each on one H100.", "HSE06 in our DFT code: both charges' relaxations, the points of both curves, and the searches for lower electronic states (145 atoms): 323 s on one H100.", "HSE06 relaxation of the perfect supercell, and band edges in the primitive cell, in our DFT code (144 atoms): 19 s on one H200.", "DD-r²SCAN in our DFT code: both charges' relaxations, the points of both curves, and the searches for lower electronic states (145 atoms): 448 s on one H100.", "DD-r²SCAN relaxation of the perfect supercell, and band edges in the primitive cell, in our DFT code (144 atoms): 26 s on one H200.", "HISS in our DFT code: both charges' relaxations, the points of both curves, and the searches for lower electronic states (145 atoms): 438 s on one H100.", "HISS relaxation of the perfect supercell, and band edges in the primitive cell, in our DFT code (144 atoms): 49 s on one H200.", "r²SCAN in our DFT code: both charges' relaxations, the points of both curves, and the searches for lower electronic states (145 atoms): 1,444 s on 32 vCPUs (Intel Xeon 6975P-C).", "r²SCAN relaxation of the perfect supercell, and band edges in the primitive cell, in our DFT code (144 atoms): 21 s on 32 vCPUs (AMD EPYC)."]}